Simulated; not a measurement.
{"formula": "KTlO2", "space_group": "R-3m", "property": "refractive index and optical absorption", "method": {"name": "r²SCAN by independent particles, moved to HSE06's gap, without excitons, local fields, phonons or spin–orbit coupling", "program": "dft", "known_error": "In our tests on 54 crystals with direct gaps over 1.2 eV, it missed the refractive index measured below the gap by 3% on average, while Abbe numbers were about a quarter too high, and absorption near the edge was often only half the measured."}, "notes": ["If p, d or f levels of Tl form a band edge, spin–orbit coupling mixes them, which can brighten a weak or forbidden transition, though not one that parity forbids, and can shrink the spread between polarisations.", "The onsets share the error of HSE06's gap. In our tests on 150 semiconductors to which it gave 1 to 4 eV, HSE06 missed the measured gap by 0.3 eV on average, and was up to about 1 eV too narrow in ionic ones.", "The remaining notes are on the crystal's structure and ground state.", "The gap in r²SCAN is typically 20 to 30% too narrow, by our tests."], "structure": {"cell": {"a": 3.449, "c": 18.302}, "sites": [["K", "3a", 0, 0, 0], ["Tl", "3b", 0, 0, 0.5], ["O", "6c", 0, 0, 0.232]], "relaxed_in": "r²SCAN", "starting_structure": "a calculated one from the Materials Project"}, "values": {"refractive_index_at_long_wavelengths": 2.11, "electronic_permittivity": 4.44, "refractive_index_at_589_nm": 2.23, "refractive_index_at_589_nm_by_polarisation": {"across c": 2.29, "along c": 2.12}, "birefringence_at_long_wavelengths": 0.137, "birefringence_at_589_nm": 0.16, "abbe_number": null, "onset_of_direct_absorption_at_1_per_μm_eV": 2.69, "onset_above_band_gap_eV": 0.61, "onset_of_direct_absorption_at_10_per_μm_eV": 3.28, "direct_absorption_at_589_nm_per_μm": 0, "efficiency_of_an_ideal_solar_cell_0.5_μm_thick_by_direct_absorption_percent": 9.6}, "ground_state": {"method": "r²SCAN", "program": "dft", "energy_above_hull_meV_per_atom": 0, "magnetic_order": "none"}, "notes_on_the_results": {"notes": ["Every transition is moved up by 0.78 eV, which makes the least direct gap 2.20 eV, as in HSE06. The band gap in HSE06 is 2.08 eV, and without phonons nothing is absorbed between the two.", "The transition across r²SCAN's least direct gap, at Γ, is forbidden or nearly so: its Kane energy 2|p|²/m is under 0.01 eV. The first transition at that point whose mean Kane energy is 1 eV or more lies 0.55 eV higher.", "Direct absorption that is under 1 per μm, but can still matter in a thick piece, begins at the least direct gap of 2.20 eV.", "Some polarisation reaches 1 per μm at 2.57 eV, and at 2.75 eV all of them do, a spread of 0.18 eV. By axis, it is first reached at 2.57 eV across c and 2.75 eV along c.", "Up to 9 eV, the mean ε₂, smoothed, has peaks of 3.3 at 4.3 eV and 5.1 at 6.9 eV.", "The mean index rises by 0.1300 from 656 to 486 nm, for an Abbe number of 9.5, which doesn't count, since the crystal absorbs at or near those wavelengths.", "Sunlight (AM1.5G) offers 12.9 mA/cm² above the band gap of 2.08 eV, of which a film 500 nm thick on a mirror, with no reflection at its front, absorbs 5.9 by direct transitions. With only the radiative loss of a perfect absorber with that gap, a film's efficiency would be 9.6%."]}, "run_times": {"this_property": ["HSE06 single point (4 atoms, 256 k-points): 9 s on 16 vCPUs (AMD EPYC).", "r²SCAN single point with independent-particle optics, 2 runs (4 atoms, 256 k-points): 3 s (1 k-point for the optics, 7 empty bands) and 18 s (14 empty bands) on 4 vCPUs (AMD EPYC).", "Together these used 3.8 vCPU-minutes."]}}